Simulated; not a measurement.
{"formula": "Y6PtSe2S3", "space_group": "C2/m", "property": "relaxed structure and formation energy", "method": {"name": "r²SCAN", "program": "dft", "known_error": "On compounds other than oxides and halides in our tests, it missed measured formation enthalpies by 0.06 eV per atom and volumes by 1.6% on average. Its competing phases and elements may have used any of our builds. Put on one zero, their energies agreed within 0.13 meV per atom in nine of ten, but about one magnetic run in fifty ended in another state."}, "notes": ["A learned potential took the relaxation's first steps, and DFT finished it. No distortion of lower symmetry was looked for, except any that an order of spins or orbitals brings, so the crystal may be unstable against one.", "The values with spin–orbit coupling rest on a further run, with no atom moved. All the others leave it out.", "The hull is built from a list of measured and predicted phases of these elements, in the same method. Most of those were relaxed by a learned potential and then loosely by DFT, which in a few left the potential's cell as it was.", "In our tests the cohesive energies of 22 transition metals missed by 0.4 eV per atom on average, and a compound carries its elements' errors in proportion.", "The states at the Fermi level are averaged over about 0.1 eV.", "A label such as Y1 counts that element's sites, in the structure's order.", "The formation energy is relative to hcp Y (ferromagnetic in r²SCAN, unlike the real metal; the moments lower that metal by about 40 meV per Y atom), fcc Pt, trigonal Se and orthorhombic S₈.", "Our list of phases has no other structure of this formula, so none was compared."], "structure": {"cell": {"a": 17.531, "b": 3.951, "c": 8.098, "beta": 103.01}, "sites": [["Y", "4i", 0.1634, 0, 0.5948], ["Y", "4i", 0.1657, 0, 0.0735], ["Y", "4i", 0.4971, 0, 0.2405], ["Pt", "2a", 0, 0, 0], ["Se", "4i", 0.3317, 0, 0.6608], ["S", "2c", 0, 0, 0.5], ["S", "4i", 0.3293, 0, 0.1663]], "relaxed_in": "r²SCAN", "before_relaxation": {"source": "a calculated one from the Alexandria database", "space_group": "C2/m", "cell": {"a": 17.583, "b": 3.953, "c": 8.139, "beta": 103.13}, "sites": [["Y", "4i", 0.1626, 0, 0.5939], ["Y", "4i", 0.1661, 0, 0.0738], ["Y", "4i", 0.4969, 0, 0.2445], ["Pt", "2a", 0, 0, 0], ["Se", "4i", 0.3317, 0, 0.6615], ["S", "2c", 0, 0, 0.5], ["S", "4i", 0.3296, 0, 0.1656]]}}, "values": {"formation_energy_eV_per_atom": -2.027, "energy_above_hull_meV_per_atom": 21, "cohesive_energy_eV_per_atom": 5.72, "band_gap_eV": 0.0, "states_at_fermi_level_per_eV_per_atom": 0.46, "unenhanced_sommerfeld_coefficient_mJ_per_K2_per_mol_of_atoms": 1.07, "density_g_per_cm3": 5.97, "volume_Å3_per_atom": 22.77, "magnetic_order": "none", "formation_energy_with_spin_orbit_eV_per_atom": -2.026, "band_gap_with_spin_orbit_eV": 0.0, "states_at_fermi_level_with_spin_orbit_per_eV_per_atom": 0.39, "dimensions_of_bonding": 3, "is_polar": false, "nearest_neighbours_Å": {"Y–S": 2.75, "Y–Pt": 2.78, "Y–Se": 2.88}, "neighbours": {"Y1": "3 S (2 at 2.75 and 1 at 2.79 Å) and 3 Se at 2.88 Å [YS₃Se₃ octahedron, angles 86 to 94°]", "Y2": "3 S (2 at 2.79 and 1 at 2.80 Å), 1 Pt at 2.83 Å and 2 Se at 2.91 Å", "Y3": "2 Pt at 2.78 Å, 3 S (1 at 2.87 and 2 at 2.88 Å) and 1 Se at 2.93 Å", "Pt": "6 Y (4 at 2.78 and 2 at 2.83 Å) [octahedron]", "Se": "6 Y (3 at 2.88, 2 at 2.91 and 1 at 2.93 Å)", "S1": "6 Y (2 at 2.79 and 4 at 2.88 Å)", "S2": "6 Y at 2.75 to 2.87 Å"}, "shortest_distances_of_other_pairs_Å": {"Y–Y": 3.87, "Pt–Pt": 3.95}, "lowest_mixture_of_other_formulas": [{"formula": "YS", "space_group": "Fm-3m", "share_of_atoms": 0.5, "formation_energy_eV_per_atom": -2.264, "structure_is_from": "the Materials Project"}, {"formula": "Y6PtSe5", "space_group": "C2/m", "share_of_atoms": 0.4, "formation_energy_eV_per_atom": -1.953, "structure_is_from": "Alexandria"}, {"formula": "YPt", "space_group": "Pnma", "share_of_atoms": 0.1, "formation_energy_eV_per_atom": -1.351, "structure_is_from": "the Materials Project"}], "energy_above_that_mixture_meV_per_atom": 21}, "notes_on_the_results": {"notes": ["Through its 3 Se and 3 S, Y1 shares edges with 12 Y, and corners with 6 Y (Y–S/Se–Y 175 to 180°). Through its 2 Se and 3 S, Y2 shares edges with 8 Y, and corners with 9 Y (Y–S/Se–Y 87 to 177°). Through its 1 Se and 3 S, Y3 shares edges with 5 Y, and corners with 10 Y (Y–S/Se–Y 87 to 180°). That count leaves out Pt.", "No lower state came from starting with parallel or opposed spins."]}, "run_times": {"relaxation_and_ground_state": ["The learned potential PET-MAD, first guess at the structure, which DFT may not use (12 atoms): 11 s on 4 vCPUs (Intel Xeon).", "r²SCAN single point, 3 runs (12 atoms): from 10 s (36 k-points, spin-polarised) to 13 s (144 k-points, light settings) on 4 vCPUs (AMD EPYC), summing to 33 s.", "r²SCAN single point, 9 runs: from 7 s (12 atoms, 135 k-points, spin-polarised, light settings) to 39 s (24 atoms, 72 k-points, spin-polarised, light settings) on 16 vCPUs (AMD EPYC), summing to 2.3 min.", "r²SCAN relaxation (12 atoms, 160 k-points, 5 steps): 14 s on 16 vCPUs (AMD EPYC).", "r²SCAN single point with band energies (12 atoms, 200 k-points, bands at 239 k-points): 12 s on 16 vCPUs (AMD EPYC).", "r²SCAN single point with density of states (12 atoms, 80 k-points, 640-point k-mesh for the density of states): 21 s on 16 vCPUs (AMD EPYC).", "r²SCAN+SOC single point with density of states (12 atoms, 80 k-points, 640-point k-mesh for the density of states): 61 s on 16 vCPUs (AMD EPYC).", "Together these used 69 vCPU-minutes."]}}